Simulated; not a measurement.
{"formula": "MoPd6Zn", "space_group": "P4/mmm", "property": "magnetic ground state among collinear orders", "method": {"name": "r²SCAN", "program": "dft", "known_error": "On metals with no moment on V to Ni or in an f shell in our tests, it told rightly whether a magnet has a net moment or is an antiferromagnet in 4 of 7, gave moments to 7 of 18 that have no magnetic order, and made weak magnets' moments several times too large. Its competing phases and elements may have used any of our builds. Put on one zero, their energies agreed within 0.13 meV per atom in nine of ten, but about one magnetic run in fifty ended in another state."}, "notes": ["The moments are spins alone, and a site's is that within a sphere whose radius is about 0.4 of its atom's shortest bond.", "r²SCAN can give a metal moments that are too large, or that the real one lacks, and can choose the wrong order."], "caution": "Some of these results are doubtful; see the notes after them.", "structure": {"cell": {"a": 3.89, "c": 7.771}, "sites": [["Mo", "1a", 0, 0, 0], ["Pd", "1c", 0.5, 0.5, 0], ["Pd", "1d", 0.5, 0.5, 0.5], ["Pd", "4i", 0, 0.5, 0.2455], ["Zn", "1b", 0, 0, 0.5]], "relaxed_in": "r²SCAN", "starting_structure": "a calculated one from the Alexandria database"}, "values": {"magnetic_order": "antiferromagnetic", "kind_of_order_is_decided_in_this_method": false, "net_moment_μB_per_formula_unit": 0.0, "site_moments_μB": {"Mo": [0.5, -0.5]}, "list_of_orders": [{"order": "the ground state's order (spins opposed in none of the Mo–Mo pairs at 3.89 Å and all at 7.77 Å)", "energy_meV_per_magnetic_atom": -0.9}, {"order": "parallel spins", "energy_meV_per_magnetic_atom": 0}, {"order": "spins opposed in all of the Mo–Mo pairs at 3.89 Å and all at 7.77 Å", "energy_meV_per_magnetic_atom": 5.2}, {"order": "spins opposed in all of the Mo–Mo pairs at 3.89 Å and none at 7.77 Å", "energy_meV_per_magnetic_atom": 6.3}]}, "ground_state": {"method": "r²SCAN", "program": "dft", "energy_above_hull_meV_per_atom": 10}, "notes_on_the_results": {"notes": ["By their coarse meshes of k-points, the list's energies can be several meV off.", "The magnetic order is undecided, since the lowest states are too close to rank with confidence. One of them has a net moment of 0.5 μB per formula unit, and the values are for another. Spins are parallel out to 5.50 Å, and opposed in 1/3 of the Mo–Mo pairs at 7.78 Å and in half at 8.69 Å. The spins form alternating (001) layers, 7.8 Å apart.", "This is the lowest state found from eight collinear starts. The list's distances and energies, per Mo, are from rougher runs with fewer k-points, on the structure relaxed from parallel spins. With the full k-points, and relaxed only where that promised a gain, this state lies 2.0 meV per Mo below parallel spins. Relaxing this order promised next to no gain, so its structure is the one to which the parallel start relaxed. The list leaves out further states, from +8.9 up."]}}